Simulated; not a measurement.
{"fragment": "CH3", "formula": "CH3", "covered_by": "CH3*, 5 in the cell, or 5.3 a nm²", "face": "NiAl(110)", "about": "Part of a network of reactions for the thermal atomic layer deposition of NiAl on itself. The slab was cut from the crystal at rev-vdW-DF2's lattice (a = 2.881 Å), and is 6.2 Å thick, with its lowest 50% of atoms held and Al and Ni outermost. In rev-vdW-DF2 it had the lowest surface energy of 8 endings of 5 low-index faces that aren't polar, each in its smallest cell, at chemical potentials midway between those of the film's equilibria with its two neighbouring solids. In rev-vdW-DF2's tests of this slab with Cl, CO and an adatom, a finer k-mesh than the energies' moved an energy of adsorption by up to 0.02 eV (1.2%), a wider cell (where the site was the same) by 0.01 eV (1.1%), and more held layers by 0.04 eV (2.9%), where the percentages are of those energies' mean size.", "method": "Plane-wave PAW DFT in our DFT code. rev-vdW-DF2 made the structures and vibrations, from starts that learned potentials proposed, and r²SCAN+rVV10, optB88-vdW and RPBE are single points on those structures. optB88-vdW is close kin to rev-vdW-DF2, so their agreement shows little. RPBE has no dispersion, so it binds large fragments too weakly, to the slab and to each other. A star marks what is adsorbed. Energies are electronic, with no zero-point energy unless they say so. PET-MAD ran with D3 dispersion. The slab is Al32Ni32, with its lowest 32 atoms held, in a cell of 0.94 nm² by 22.5 Å, with a dipole correction. Its k-mesh is 2×2 shifted for structures and 3×3 for energies, which are extrapolated from a Gaussian smearing of 0.2 eV. Each energy had a search for lower electronic states. rev-vdW-DF2's also tested for a magnet, and the other methods have spin only where it found one. In a bond or a structure the slab's atoms are marked (s) and the layer's (l), and z is from the slab's highest atom under the layer alone. Atoms count as bonded within 1.22 times the sum of their covalent radii plus 0.1 Å, and hollows of different stacking aren't told apart. Wavenumbers are with the slab held still, so by the reduced mass the stretch of a bond to one of its atoms is too low, by up to about half where that atom is much the lighter. The layer is held still too, so the stretch of a heavy atom's bond to one of its light atoms can be several times too low. The layer's copies are spectators, and whatever the equation names is added to them. Every structure has that same count, which stay whole on the slab but are arranged anew, and its energy is taken against the layer alone, as its own search arranged it, which needn't be the lowest way. What is added can squeeze the spectators into the rest of a small cell, which can cost more than on a wide face at this coverage. Only a metal atom that is added, bare or in a complex, may bond to spectators, and not if one of its ligands is their like. Any other bond to one counts as another species, and so as another step. Whether such a layer would form, or last at a process's temperature, isn't tested here.", "the_layer_alone_in_rev-vdW-DF2": {"copies_by_their_bonds": {"C to 1 Al and 2 Ni": 2, "C to 1 Al": 2, "C to 1 Al and 1 Ni": 1}}, "known_errors": ["Against 9 binding energies of H, O and small molecules on Ru, Rh and Ir, derived from measurements, the mean absolute error was 0.33 eV (29% of the mean size) in rev-vdW-DF2, 0.49 (43%) in r²SCAN+rVV10, 0.33 (29%) in optB88-vdW and 0.29 (25%) in RPBE. In rev-vdW-DF2, all of them were too strong. RPBE's error is mostly that of NH₃ and two alkanes, which it binds too weakly or not at all. In rev-vdW-DF2, 7 differences between them of over 0.2 eV (0.61 on average) were 25% off, and 100% had the right sign. So rev-vdW-DF2 missed our pass mark (0.2 eV and 25%, with differences under 50% off and 85% right in sign). Trends between faces are barely tested. No measured case had a halogen, a precursor or a large ligand, or was on Mo or a compound.", "That check is of clean faces. Among spectators only two values were checked, water's binding among O on Ru and CO's barrier to burning among O on Rh (with 0.44 of a layer, against the measured 0.5), and the mean absolute error was 0.18 eV (20% of the mean size) in rev-vdW-DF2, 0.33 (37%) in r²SCAN+rVV10, 0.18 (21%) in optB88-vdW and 0.27 (30%) in RPBE. These are too few for a pass.", "A lower arrangement may exist. A fragment that is no step's reactant has seldom had such a start.", "Of 161 random states and tops on covered faces, a search twice as long from another seed found one lower by over 0.1 eV for 29 (18%), by 1.12 eV at most, and only a higher one for 25. It found one for 1 of the 2 that had none.", "In 14 random cases with no spin in the narrower cells, VASP's r²SCAN+rVV10 gave the saddles' heights over their two ends within 0.008 eV of this program's on average (1.0% of their mean size), and 0.04 eV at worst."], "search": "The learned potential PET-MAD relaxed 56 starts, and then 32 changes to the lowest. Some were set aside, as a spectator broke up (1 start). Another learned potential relaxed the lowest again. DFT relaxed 6 of the proposed structures.", "reaction": "CH3(g) → CH3*", "its_energy_eV": {"covered": {"rev-vdW-DF2": -1.76, "r²SCAN+rVV10": -1.75, "optB88-vdW": -1.7, "RPBE": -1.11, "range": "0.65 eV, 41% of their mean size (0.06 eV without RPBE)", "signs": "agree"}, "clean": {"rev-vdW-DF2": -1.69, "r²SCAN+rVV10": -1.69, "optB88-vdW": -1.59, "RPBE": -1.12}}, "rise_from_the_clean_face_eV": {"rev-vdW-DF2": -0.08, "r²SCAN+rVV10": -0.06, "optB88-vdW": -0.11, "RPBE": 0.01, "range": "0.12 eV, of values near zero (0.05 eV without RPBE)", "signs": "too near zero to tell"}, "in_rev-vdW-DF2": {"bonded": "C to 1 Al and 2 Ni", "bonded_on_the_clean_face": "C to 1 Al and 2 Ni", "bonds_to_the_slab_Å": {"C1–Al(s)": [2.18], "C1–Ni(s)": [2.21, 2.34]}, "own_bonds_Å": {"C1–H2": 1.11, "C1–H3": 1.11, "C1–H4": 1.11}, "bader_charge_e": -0.57, "bader_charges_e": {"C1": -0.64, "H2": 0.04, "H3": 0.02, "H4": 0.0}, "work_function_eV": {"the_layer_alone": 4.12, "with_it": 3.9}, "wavenumbers_cm-1": "149 216 336 378 474 551 1162 1340 1357 2820 2868 2917", "to_the_nearest_spectators_Å": ["H2–C(l) 2.59", "H3–H(l) 2.91", "H4–H(l) 3.01"], "structure_Å": "C1 0.00 0.00 1.31; H2 -0.06 -1.03 1.71; H3 0.96 0.42 1.68; H4 -0.79 0.57 1.84; Al(s) -1.09 0.82 -0.39; Ni(s) 1.45 0.72 -0.38; Ni(s) -0.11 -1.40 -0.40; C(l) 0.49 -3.54 2.03; H(l) 0.36 3.27 1.86; H(l) -3.23 2.27 2.35"}, "run_times": ["a search for a fragment's layers with the learned potential PET-MAD (128 atoms): 3,520 s on 16 vCPUs (AMD EPYC).", "anneals by molecular dynamics, and relaxations with a learned potential, and not DFT, 2 runs (84 to 88 atoms): 90 to 112 s each on one shared H100.", "relaxations with a learned potential, and not DFT, 3 runs (84 to 88 atoms): 1 to 2 s each on one shared H100.", "rev-vdW-DF2 relaxation of a slab in our DFT code, 15 runs (84 to 88 atoms): 19 to 169 s each on 16 vCPUs (AMD EPYC, Intel Xeon).", "rev-vdW-DF2 single point on a slab in our DFT code, with a search for lower electronic states, 4 runs (84 to 88 atoms): 45 to 203 s each on 16 vCPUs (AMD EPYC, Intel Xeon).", "a search for a fragment's poses with the learned potential PET-MAD (68 atoms): 103 s on 16 vCPUs (AMD EPYC).", "a search for a fragment's poses among spectators with the learned potential PET-MAD (88 atoms): 213 s on 16 vCPUs (AMD EPYC).", "r²SCAN+rVV10 single point on a slab in our DFT code, with a search for lower electronic states, 2 runs (84 to 88 atoms): 67 to 229 s each on 16 vCPUs (AMD EPYC, Intel Xeon).", "optB88-vdW single point on a slab in our DFT code, with a search for lower electronic states, 2 runs (84 to 88 atoms): 28 to 35 s each on 16 vCPUs (AMD EPYC).", "RPBE single point on a slab in our DFT code, with a search for lower electronic states, 2 runs (84 to 88 atoms): 20 to 24 s each on 16 vCPUs (AMD EPYC).", "rev-vdW-DF2 force constants of an adsorbate by finite differences in our DFT code (88 atoms): 387 s on 16 vCPUs (Intel Xeon)."]}